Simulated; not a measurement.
{"formula": "Ti3Ga4", "space_group": "I4/mmm", "property": "plasma frequency and Fermi velocity", "method": {"name": "r²SCAN", "program": "The DFT code and BoltzTraP2 26.3.1", "known_error": "In our tests on 28 metals, its plasma frequencies missed the measured ones by 13% in the median and were mostly too high, most of all in the magnets Fe and FeSn, at 1.7 and 2.6 times the measured."}, "notes": ["BoltzTraP2 interpolated the bands from 180 irreducible k-points. The sums over the Fermi surface are at 300 K, without spin–orbit coupling. The plasma frequency is Drude's, unscreened. All electrons are taken to have one mean free path λ, which isn't calculated. Correlations that make electrons heavier are left out."], "structure": {"cell": {"a": 6.416, "c": 5.433}, "sites": [["Ti", "2a", 0, 0, 0], ["Ti", "4d", 0, 0.5, 0.25], ["Ga", "8h", 0.3005, 0.3005, 0]], "relaxed_in": "r²SCAN", "starting_structure": "a calculated one from the Alexandria database"}, "values": {"plasma_frequency_eV": 3.56, "rms_fermi_velocity_1e5_m_per_s": 3.33, "resistivity_times_mean_free_path_1e-16_ohm_m2": 13.9, "lowest_plasma_frequency_eV": 3.01, "highest_plasma_frequency_eV": 4.47, "resistivity_times_mean_free_path_along_best_axis_1e-16_ohm_m2": 9.45, "resistivity_times_mean_free_path_along_worst_axis_1e-16_ohm_m2": 18.1}, "ground_state": {"method": "r²SCAN", "program": "dft", "energy_above_hull_meV_per_atom": 51, "magnetic_order": "none"}, "notes_on_the_results": {"notes": ["The plasma frequency is 3.01 eV in the ab plane and 4.47 along c, with a root mean square of 3.56. On their own k-mesh, these sums have 0.70 states per eV and atom at the Fermi level.", "The resistivity times λ is 18.1 × 10⁻¹⁶ Ω m² in the ab plane and 9.45 along c, with a harmonic mean of 13.9."]}, "run_times": {"this_property": ["r²SCAN single point with band energies, 2 runs (7 atoms, 360 k-points): 10 s (bands at 75 k-points) and 16 s (bands at 180 k-points) on 4 vCPUs (AMD EPYC).", "r²SCAN single point with band energies (7 atoms, 360 k-points, bands at 320 k-points): 9 s on 16 vCPUs (AMD EPYC).", "BoltzTraP2, band interpolation and Boltzmann transport, 2 runs (7 atoms, 5 bands): 3 s (180 irreducible k-points) and 4 s (75 irreducible k-points) on 4 vCPUs (AMD EPYC).", "Together these used 4.6 vCPU-minutes."]}}